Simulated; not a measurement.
{"material": "amorphous Mg₀.₆Sc₀.₄O₁.₂ on monolayer MoTe₂", "family": "amorphous insulators on monolayer channels", "design": {"channel": "MoTe2", "host": "Mg", "guest": "Sc", "share": 0.4, "nitrogen": 0}, "what": "one cell of amorphous Mg₀.₆Sc₀.₄O₁.₂", "formula": "Mg33Sc22O66", "method": "Quenched from the melt with the learned potential PET-MAD, which also gave the vibrations, and relaxed with its cell in r²SCAN (our DFT code). The gap with vibrations is from one snapshot, so its difference from the gap at rest is noisy. A gap is at Γ. It passes over one filled level for every 20 anions, and up to as many empty ones that are spread over fewer than ten atoms. The optical permittivity is from r²SCAN in VASP.", "check_against_measurements": {"summary": "This method failed its check, against 20 barriers for holes by photoemission on MoS₂ and WS₂ of one or more layers. A change of insulator was 1.31 eV off (root mean square), where 0.5 was allowed and predicting no change gives 1.28. The values were 1.0 eV off, and the worst, one each of TiO₂ and ZnO, 2.5 eV. Three changes of channel on silica were 0.95 eV off, against 0.57. Six conduction edges by internal photoemission were from 0.4 eV too low to 1.4 eV too high. These figures are from before hydrogen was tethered to the anions in the melt. The channel's gap, which the barrier for electrons subtracts, is unchecked, as are the density, the permittivity and the bonds.", "properties": {}}, "caveats": ["By our own rule, a cell is partly crystallised if its cations' strongest Bragg peak is over half a perfect crystal's. Glassy ones have 0.15 to 0.4 of it, and some lie between.", "The hybrid's gaps of these glasses can miss those of real films by about 2 eV either way. Silica's is 9.9 eV against a measured 8.9 (Afanas'ev and Stesmans, 2000)."], "quench_ps": 13.8, "partly_crystallised": false, "density_g_cm3": 3.215, "optical_permittivity_zz": 3.356, "gap_ev": {"r2scan": 3.997, "hse06": 4.981, "dielectric_dependent_pbe0": 6.154, "dielectric_dependent_pbe0_with_vibrations": 5.757}, "cations": {"Mg": {"anions_around": 4.758, "median_bond_angstrom": 2.03}, "Sc": {"anions_around": 5.455, "median_bond_angstrom": 2.083}}, "largest_force_left_ev_angstrom": 0.024, "structure_from_learned_potential": {"lattice_angstrom": [[11.366, 0.0, 0.0], [0.0, 11.366, 0.0], [0.0, 0.0, 11.366]], "sites_fractional": [["O", 0.8162, 0.4063, 0.8493], ["Sc", 0.2937, 0.525, 0.1812], ["O", 0.1798, 0.1561, 0.1062], ["O", 0.4227, 0.2971, 0.9835], ["Mg", 0.3247, 0.2534, 0.1622], ["O", 0.3983, 0.5644, 0.6237], ["Mg", 0.1404, 0.9832, 0.6942], ["O", 0.6525, 0.3009, 0.0833], ["Mg", 0.3637, 0.3829, 0.3969], ["O", 0.0911, 0.9208, 0.5326], ["O", 0.5243, 0.8973, 0.2305], ["O", 0.2996, 0.4103, 0.7692], ["Mg", 0.6837, 0.959, 0.2609], ["O", 0.1327, 0.1502, 0.6375], ["Mg", 0.5518, 0.1742, 0.9949], ["O", 0.4201, 0.0434, 0.9357], ["Mg", 0.6134, 0.2237, 0.2405], ["Mg", 0.6767, 0.5091, 0.8258], ["Mg", 0.8514, 0.7406, 0.7761], ["Mg", 0.3251, 0.9036, 0.8688], ["Sc", 0.2462, 0.7824, 0.1653], ["Sc", 0.4636, 0.6887, 0.9706], ["Sc", 0.4338, 0.3553, 0.6591], ["Mg", 0.5448, 0.8561, 0.4919], ["O", 0.9367, 0.6843, 0.9203], ["Mg", 0.9051, 0.5042, 0.5452], ["Sc", 0.0785, 0.3093, 0.0474], ["O", 0.2296, 0.385, 0.0989], ["Mg", 0.949, 0.9531, 0.3981], ["O", 0.9744, 0.5136, 0.3806], ["O", 0.6195, 0.5559, 0.9843], ["Mg", 0.1032, 0.188, 0.2825], ["O", 0.7323, 0.5434, 0.4762], ["O", 0.1534, 0.9949, 0.8794], ["Sc", 0.5693, 0.5838, 0.5834], ["O", 0.9929, 0.8608, 0.7365], ["Mg", 0.7281, 0.9745, 0.9253], ["Mg", 0.5357, 0.7334, 0.2787], ["O", 0.1408, 0.6197, 0.1581], ["O", 0.7524, 0.8963, 0.7714], ["O", 0.3021, 0.9188, 0.6973], ["O", 0.8571, 0.4798, 0.1109], ["Sc", 0.9989, 0.5962, 0.059], ["Mg", 0.804, 0.3455, 0.0129], ["O", 0.9331, 0.625, 0.6678], ["O", 0.8626, 0.0461, 0.5233], ["O", 0.6126, 0.0885, 0.3553], ["O", 0.3725, 0.8269, 0.4708], ["O", 0.1918, 0.6789, 0.6046], ["O", 0.8896, 0.7003, 0.1903], ["O", 0.9178, 0.2148, 0.0186], ["Mg", 0.1765, 0.2886, 0.7305], ["Sc", 0.7863, 0.6928, 0.3644], ["O", 0.6687, 0.1479, 0.8575], ["O", 0.6768, 0.2002, 0.6171], ["O", 0.8536, 0.9753, 0.2399], ["O", 0.1799, 0.763, 0.3387], ["Sc", 0.9683, 0.1945, 0.5712], ["O", 0.5393, 0.7499, 0.6168], ["Sc", 0.9699, 0.5019, 0.802], ["Sc", 0.7786, 0.2518, 0.7578], ["Mg", 0.0416, 0.6684, 0.3111], ["Sc", 0.0376, 0.7611, 0.5862], ["O", 0.2559, 0.2682, 0.3229], ["Sc", 0.2299, 0.5049, 0.6295], ["Sc", 0.8765, 0.4094, 0.2726], ["Mg", 0.9248, 0.8609, 0.1332], ["O", 0.3824, 0.6778, 0.2179], ["O", 0.3257, 0.0669, 0.4508], ["O", 0.608, 0.4258, 0.6898], ["O", 0.5052, 0.6224, 0.4135], ["O", 0.9122, 0.1383, 0.7506], ["O", 0.8987, 0.9659, 0.9835], ["O", 0.4621, 0.1474, 0.1753], ["Sc", 0.4328, 0.0378, 0.3053], ["O", 0.2937, 0.9461, 0.2316], ["Mg", 0.0088, 0.1167, 0.8968], ["Mg", 0.0327, 0.8654, 0.9159], ["Mg", 0.1491, 0.9993, 0.1543], ["Mg", 0.568, 0.1147, 0.7239], ["O", 0.2522, 0.5137, 0.362], ["O", 0.6769, 0.823, 0.3849], ["O", 0.5598, 0.9882, 0.6034], ["Mg", 0.3251, 0.6707, 0.3945], ["Sc", 0.6895, 0.3497, 0.5268], ["O", 0.7189, 0.3412, 0.3358], ["Mg", 0.2646, 0.1291, 0.9442], ["O", 0.4186, 0.186, 0.6879], ["O", 0.598, 0.8312, 0.9605], ["Mg", 0.1189, 0.4011, 0.3592], ["O", 0.2835, 0.3514, 0.551], ["O", 0.3806, 0.5399, 0.0121], ["O", 0.9363, 0.7632, 0.4304], ["Mg", 0.2205, 0.2013, 0.4898], ["Sc", 0.5893, 0.4896, 0.3358], ["O", 0.0727, 0.4277, 0.683], ["Mg", 0.6875, 0.0688, 0.5075], ["O", 0.0841, 0.0223, 0.3126], ["O", 0.4594, 0.4144, 0.2306], ["Sc", 0.5195, 0.4221, 0.0582], ["O", 0.8563, 0.342, 0.5965], ["O", 0.0553, 0.2573, 0.4391], ["Sc", 0.4977, 0.9418, 0.0614], ["O", 0.6952, 0.6595, 0.7576], ["Mg", 0.2919, 0.4081, 0.9368], ["Sc", 0.6019, 0.8031, 0.7697], ["Sc", 0.2158, 0.9227, 0.4057], ["O", 0.6637, 0.6187, 0.2377], ["Mg", 0.8729, 0.9803, 0.6869], ["O", 0.6652, 0.0403, 0.0804], ["Mg", 0.8376, 0.0841, 0.1013], ["Mg", 0.3889, 0.0349, 0.6047], ["O", 0.3577, 0.8226, 0.0245], ["O", 0.1453, 0.2426, 0.8914], ["O", 0.0172, 0.3263, 0.2216], ["Sc", 0.3559, 0.753, 0.6428], ["O", 0.0539, 0.4671, 0.9519], ["O", 0.0916, 0.8517, 0.0861], ["O", 0.5201, 0.3876, 0.4778], ["O", 0.4232, 0.7505, 0.8143], ["Mg", 0.7475, 0.6153, 0.0923]]}, "structure_after_r2scan": {"lattice_angstrom": [[11.146, -0.079, 0.095], [-0.079, 11.572, 0.098], [0.095, 0.098, 11.402]], "sites_fractional": [["O", 0.8138, 0.3926, 0.837], ["Sc", 0.2952, 0.5247, 0.1712], ["O", 0.181, 0.1546, 0.1047], ["O", 0.4147, 0.2749, 0.9806], ["Mg", 0.3241, 0.252, 0.156], ["O", 0.3784, 0.5843, 0.5726], ["Mg", 0.1318, 0.9825, 0.693], ["O", 0.6534, 0.2825, 0.0899], ["Mg", 0.3706, 0.3847, 0.3859], ["O", 0.0706, 0.9096, 0.5346], ["O", 0.5272, 0.9013, 0.2281], ["O", 0.3295, 0.4104, 0.756], ["Mg", 0.6856, 0.9626, 0.2748], ["O", 0.1425, 0.1437, 0.6351], ["Mg", 0.5569, 0.163, 0.0051], ["O", 0.4435, 0.0337, 0.9146], ["Mg", 0.604, 0.229, 0.2487], ["Mg", 0.6829, 0.5063, 0.8123], ["Mg", 0.8577, 0.7477, 0.8151], ["Mg", 0.3199, 0.9126, 0.8621], ["Sc", 0.2364, 0.7818, 0.1682], ["Sc", 0.4246, 0.6937, 0.9835], ["Sc", 0.4567, 0.3332, 0.6404], ["Mg", 0.5548, 0.8516, 0.5057], ["O", 0.8855, 0.7315, 0.9887], ["Mg", 0.8948, 0.5363, 0.5358], ["Sc", 0.07, 0.3282, 0.0443], ["O", 0.2309, 0.3868, 0.0936], ["Mg", 0.9411, 0.9911, 0.4029], ["O", 0.985, 0.4938, 0.3836], ["O", 0.6542, 0.4974, 0.9824], ["Mg", 0.1086, 0.1853, 0.2769], ["O", 0.7286, 0.5448, 0.4549], ["O", 0.1623, 0.0136, 0.8744], ["Sc", 0.556, 0.579, 0.5519], ["O", 0.9908, 0.8611, 0.7547], ["Mg", 0.7518, 0.0112, 0.9079], ["Mg", 0.539, 0.7363, 0.2545], ["O", 0.1435, 0.6204, 0.153], ["O", 0.7464, 0.9016, 0.7819], ["O", 0.2884, 0.9111, 0.6924], ["O", 0.8705, 0.4789, 0.1219], ["Sc", 0.9837, 0.6085, 0.073], ["Mg", 0.7892, 0.3681, 0.0123], ["O", 0.9273, 0.6129, 0.7029], ["O", 0.838, 0.0512, 0.5273], ["O", 0.6048, 0.091, 0.36], ["O", 0.3776, 0.8217, 0.481], ["O", 0.1807, 0.6644, 0.6436], ["O", 0.9199, 0.7108, 0.2287], ["O", 0.915, 0.2343, 0.0149], ["Mg", 0.225, 0.2621, 0.725], ["Sc", 0.7914, 0.6975, 0.3546], ["O", 0.6636, 0.1543, 0.8531], ["O", 0.6369, 0.2259, 0.6147], ["O", 0.8549, 0.9841, 0.2361], ["O", 0.1886, 0.7511, 0.349], ["Sc", 0.9953, 0.2394, 0.5957], ["O", 0.5605, 0.7333, 0.6256], ["Sc", 0.9734, 0.4675, 0.7875], ["Sc", 0.7662, 0.2516, 0.7462], ["Mg", 0.0499, 0.6515, 0.3314], ["Sc", 0.0325, 0.7506, 0.6106], ["O", 0.2634, 0.2655, 0.3194], ["Sc", 0.2377, 0.4907, 0.6305], ["Sc", 0.8851, 0.4023, 0.2741], ["Mg", 0.9169, 0.8553, 0.131], ["O", 0.3891, 0.6798, 0.1748], ["O", 0.3227, 0.0572, 0.4497], ["O", 0.6035, 0.4504, 0.6731], ["O", 0.5076, 0.6242, 0.3824], ["O", 0.9085, 0.1443, 0.7474], ["O", 0.9125, 0.9991, 0.9776], ["O", 0.46, 0.1416, 0.1722], ["Sc", 0.4298, 0.0326, 0.3028], ["O", 0.2898, 0.9369, 0.2395], ["Mg", 0.0126, 0.1359, 0.8962], ["Mg", 0.0397, 0.8963, 0.9256], ["Mg", 0.1508, 0.0003, 0.1578], ["Mg", 0.533, 0.0956, 0.76], ["O", 0.2564, 0.5099, 0.3505], ["O", 0.6839, 0.8269, 0.3871], ["O", 0.5505, 0.9868, 0.6178], ["Mg", 0.3319, 0.6603, 0.4083], ["Sc", 0.6954, 0.3618, 0.5117], ["O", 0.7179, 0.3424, 0.3305], ["Mg", 0.2765, 0.1387, 0.9467], ["O", 0.393, 0.1767, 0.6988], ["O", 0.5817, 0.7811, 0.9988], ["Mg", 0.1251, 0.3912, 0.3566], ["O", 0.2983, 0.3411, 0.5452], ["O", 0.3913, 0.5242, 0.9973], ["O", 0.9338, 0.699, 0.4729], ["Mg", 0.226, 0.1942, 0.4812], ["Sc", 0.6036, 0.4994, 0.3073], ["O", 0.0852, 0.3859, 0.6745], ["Mg", 0.6664, 0.0844, 0.5208], ["O", 0.0893, 0.024, 0.3186], ["O", 0.4674, 0.4116, 0.2216], ["Sc", 0.5213, 0.4045, 0.0476], ["O", 0.8526, 0.3608, 0.5979], ["O", 0.0581, 0.2477, 0.4381], ["Sc", 0.5075, 0.9301, 0.0572], ["O", 0.704, 0.6677, 0.8272], ["Mg", 0.2954, 0.3956, 0.9255], ["Sc", 0.6015, 0.7926, 0.784], ["Sc", 0.2094, 0.9139, 0.4108], ["O", 0.6755, 0.6339, 0.211], ["Mg", 0.8697, 0.9825, 0.6804], ["O", 0.6669, 0.0271, 0.0612], ["Mg", 0.8395, 0.0968, 0.1005], ["Mg", 0.3799, 0.0273, 0.6035], ["O", 0.3359, 0.8396, 0.0189], ["O", 0.1594, 0.2604, 0.8898], ["O", 0.0247, 0.3189, 0.2205], ["Sc", 0.3493, 0.7495, 0.648], ["O", 0.0411, 0.4888, 0.9447], ["O", 0.0897, 0.8601, 0.0884], ["O", 0.5235, 0.4007, 0.4667], ["O", 0.4178, 0.7576, 0.816], ["Mg", 0.7107, 0.6564, 0.0266]]}, "run_times": ["r²SCAN and HSE06 on the channel in our DFT code, 2 runs (3 to 12 atoms): 17 to 235 s each on 16 vCPUs (AMD EPYC, Intel Xeon).", "melt, quench and vibrations of the glass with PET-MAD, 6 runs (121 atoms): 1,260 to 1,463 s each on 4 vCPUs (Intel Xeon).", "r²SCAN relaxation of the glass in our DFT code, 6 runs (121 atoms): 121 to 938 s each on 16 vCPUs (AMD EPYC).", "levels of the glass in our DFT code, once with HSE06 and twice with dielectric-dependent PBE0, 6 runs (121 atoms): 305 to 726 s each on 16 vCPUs (AMD EPYC, Intel Xeon).", "melt and quench of the film with PET-MAD, 16 runs (177 atoms): 2,925 to 3,679 s each on 4 vCPUs (AMD EPYC).", "relaxation of the sheet on the film with PET-MAD and D3, 16 runs (213 atoms): 441 to 1,087 s each on 4 vCPUs (AMD EPYC, Intel Xeon).", "r²SCAN+rVV10 relaxation of the stack in our DFT code, 16 runs (213 atoms): 95 to 365 s each on 16 vCPUs (AMD EPYC, Intel Xeon)."]}